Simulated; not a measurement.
{"property": "core-level binding energies and their shifts (XPS)", "surface": "bare hexagonal La₂O₃(0001)", "species": "SF6 (sulfur hexafluoride), after a reaction on the surface. It is split into F4S (bonded to the surface's La) and 2 × F (bonded to the surface's La). Within the adsorbate 2 S–F bonds opened. Within the slab 1 La–O bond opened and 1 La–O and 1 O–O bonds formed.", "structure_from": "r²SCAN+rVV10 in our DFT code relaxed it, after a search with a learned potential. That search was for the whole adsorbate and met this product on the way, so other products may lie lower, and the barrier to it wasn't calculated. In that functional it lies at -1.48 eV from the clean slab and the free adsorbate.", "series": ["Core levels of the products of the adsorption of fluorinating gases on bare hexagonal La₂O₃(0001), changing the gas", "Core levels of the products of the adsorption of the compounds MF6 on bare hexagonal La₂O₃(0001), changing the central atom M", "Core levels of the products of the adsorption of SF6 on bare oxides, changing the oxide"], "slab": "The slab was cut from the bulk crystal, with 2 layers of five planes, of which the lowest is held. Its back is bare and relaxed. Here its cell has 54 O, 36 La, S and 6 F in all, on 1.20 nm², which makes 0.83 of the added species per nm².", "definition": "A binding energy is the energy that takes one electron out of that atom's core shell, with the other electrons relaxed and the nuclei held, as in the main line of an X-ray photoelectron spectrum (XPS). It counts from the clean face's vacuum level, with the substrate's own lines held where they are on the clean face, as spectra are aligned in practice. A measured spectrum counts from the sample's Fermi level, and so lies several eV lower, so it's the distances between the lines here, the substrate's included, that compare with one. A shift is this line less the other, so that a positive one is a higher binding energy. Its initial-state part is the change in the depth of the shell's Kohn–Sham level without a hole, and its final-state part is the rest, which is negative where the hole is better screened. Satellites, multiplets and vibrations are left out.", "method": "Plane-wave PAW DFT in VASP 6.6.1, in r²SCAN, HSE06 and PBEsol, all on that one structure, with a cutoff of 450 eV, real-space projectors, Gaussian smearing of 0.05 eV, the Γ point, and the Coulomb kernel cut off across the vacuum. The PAW files are O, La, S_GW and F. Each energy is the difference of two self-consistent total energies, with and without the hole (ΔSCF). The hole is spherical and has no spin, and the rest of the core is frozen. The runs have no spin. The electron leaves the slab. Our own classical correction turns the thin slab, with a hole in every cell, into a thick solid with one hole. It treats the hole as a charge in a layered dielectric (after Komsa and Pasquarello, Phys. Rev. Lett. 110, 095505, 2013), whose permittivity is the slab's own answer to a field in r²SCAN. With a hole the bands' fillings are held, with few or no empty bands, so VASP's warnings of too few bands and of their order are expected. The energy is minimised until a step gains under 3 meV, or for at most 16 steps (twice, if those still gain over 30), in PBEsol from the ground state's orbitals, and then in each other functional from the last one's. That aims at the state which grows out of the ground state, though where the hole pulls an empty level down, electrons can drift into it. Charges are Bader's, from critic2, and count the hole's own. They're only a rough guide to a shift, since a hole makes its atom's basin swell, and the border between two atoms of one element moves easily. So a species' gain of Bader electrons overstates what the hole draws from the slab, most of all where its atom is bonded to the surface. A bond here is a distance within about 0.4 Å of the sum of two covalent radii.", "scale": "The calculation gives only differences, so each functional is made to match one measured line of each element, which no shift depends on: F 1s at 694.31 eV in HF gas (as given by Beach, 1985); S 2p3/2 at 170.2 eV in H2S gas (as given by Jolly, 1980); O 1s at 539.9 eV in H2O gas (as given by Ozaki et al., 2016).", "known_errors": "Our lab check was on OH, water and small molecules on oxides, half of them on TiO₂. r²SCAN missed 14 measured shifts between two lines of one element in one sample by 0.30 eV on average, or 11% of their mean size (HSE06 by 0.31 eV and PBEsol by 0.29 eV), and by 1.1 at most, and had the right sign in 14 of the 14 of 0.2 eV or more. It missed 4 distances between lines of unlike elements by 0.34 eV on average, or 0.16% (HSE06 by 0.26 eV and PBEsol by 0.53 eV), and by 0.5 at most. That met our own marks. It had no case like this one, with such a species on this sort of substrate, so these values' errors may be larger. On the molecules by which we chose the PAW files, r²SCAN's shifts differed on average from those of all-electron PySCF, whose whole core relaxes, by 0.03 eV for F (3%; 8 molecules; 0.01 eV in the final-state part alone), 0.29 eV for S (6%; 6 molecules; 0.05 eV in the final-state part alone) and 0.03 eV for O (2%; 8 molecules; 0.05 eV in the final-state part alone). In tests on a few insulators and semiconductors, a line moved by 0.03 eV on average and 0.16 at most with the holes twice as far apart, at the same coverage (21 holes, in PBEsol); by 0.03 eV on average and 0.10 at most with a thicker slab (9 holes, in PBEsol); by 0.01 eV on average and 0.08 at most with a finer k-mesh (15 holes, in PBEsol); by 0.03 eV on average and 0.13 at most with a cutoff of 600 eV and exact projectors (9 holes, in r²SCAN). Between our thin slabs of one compound, the distance of the substrate's own lines from each other varies by up to about 0.4 eV (0.7 in SrTiO₃). No shift of a surface species from a free molecule was checked against measurements, and such a one also has the error of the face's vacuum level. The lines are for this coverage, and include the field of the species in the other cells. In three PBEsol tests outside metals, a quarter of the coverage moved a line by 0.14 to 0.37 eV, or 14 to 27% of the species' change to the vacuum level. A line also depends on its structure: bonds 0.02 Å shorter moved one molecule's Hf 4f by 0.22 eV.", "not_calculated": "La's line, which charge transfer splits in two.", "substrate": {"about": "Its own lines are of a hole on one atom near the clean slab's middle, which is only 5 Å under its outermost atoms, moved by their initial-state shifts to the mean of that element's atoms there.", "doubt": "The energy of the hole in O was slow to settle, so such a line, and the shifts from it, are less sure.", "binding_energy_eV": {"O 1s": {"r²SCAN": 533.14, "HSE06": 533.09, "PBEsol": 533.43}}, "electronic_permittivity_in_the_slab's_middle_in_r²SCAN": 4.3, "change_of_the_vacuum_level_from_the_clean_face's_in_r²SCAN_eV": 0.35}, "lines": [{"line": "F 1s", "atom": "F1", "which_is": "F, bonded to 3 La of the surface", "atoms_like_it_with_itself": 1, "bond_lengths_ang": {"surface La": [2.4, 2.42, 2.96]}, "height_over_the_clean_face's_outermost_heavy_atom_ang": 0.7, "doubt": "Its energy was slow to settle, as La₂O₃'s is without a hole too, and so is a little less sure.", "binding_energy_eV": {"r²SCAN": 688.16, "HSE06": 688.07, "PBEsol": 688.2}, "shifts": [{"from": "free SF6's F bonded to S", "eV": {"r²SCAN": -6.72, "HSE06": -6.82, "PBEsol": -6.6}, "initial-state_part_in_r²SCAN_eV": -4.31, "final-state_part_in_r²SCAN_eV": -2.41}], "in_r²SCAN": {"bader_charge_without_and_with_the_hole_e": [-0.81, -0.04], "species'_gain_of_bader_electrons_with_the_hole": 0.2, "correction_for_the_hole's_images_already_included_eV": 2.91}}, {"line": "S 2p3/2", "atom": "S2", "which_is": "S in F4S, bonded to 4 F", "atoms_like_it_with_itself": 1, "bond_lengths_ang": {"F": [1.58, 1.58, 1.63, 1.85]}, "height_over_the_clean_face's_outermost_heavy_atom_ang": 2.7, "doubt": "Its energy was slow to settle, as La₂O₃'s is without a hole too, and so is a little less sure. The functionals differ by over 1 eV, which is far more than usual.", "binding_energy_eV": {"r²SCAN": 174.54, "HSE06": 175.29, "PBEsol": 174.16}, "shifts": [{"from": "free SF6's S bonded to 6 F", "eV": {"r²SCAN": -5.55, "HSE06": -5.1, "PBEsol": -5.41}, "initial-state_part_in_r²SCAN_eV": -3.63, "final-state_part_in_r²SCAN_eV": -1.92}], "in_r²SCAN": {"bader_charge_without_and_with_the_hole_e": [2.57, 2.05], "species'_gain_of_bader_electrons_with_the_hole": 0.44, "correction_for_the_hole's_images_already_included_eV": 3.08}}, {"line": "F 1s", "atom": "F3", "which_is": "F, bonded to 2 La of the surface", "atoms_like_it_with_itself": 1, "bond_lengths_ang": {"surface La": [2.49, 2.49]}, "height_over_the_clean_face's_outermost_heavy_atom_ang": 0.8, "doubt": "Its energy was slow to settle, as La₂O₃'s is without a hole too, and so is a little less sure.", "binding_energy_eV": {"r²SCAN": 688.64, "HSE06": 688.55, "PBEsol": 688.67}, "shifts": [{"from": "free SF6's F bonded to S", "eV": {"r²SCAN": -6.24, "HSE06": -6.34, "PBEsol": -6.13}, "initial-state_part_in_r²SCAN_eV": -3.59, "final-state_part_in_r²SCAN_eV": -2.65}], "in_r²SCAN": {"bader_charge_without_and_with_the_hole_e": [-0.76, -0.04], "species'_gain_of_bader_electrons_with_the_hole": 0.16, "correction_for_the_hole's_images_already_included_eV": 3.01}}, {"line": "F 1s", "atom": "F4", "which_is": "F in F4S, bonded to S, and to La of the surface", "atoms_like_it_with_itself": 1, "bond_lengths_ang": {"S": [1.85], "surface La": [2.73]}, "height_over_the_clean_face's_outermost_heavy_atom_ang": 1.5, "doubt": "Its energy was slow to settle, as La₂O₃'s is without a hole too, and so is a little less sure.", "binding_energy_eV": {"r²SCAN": 689.81, "HSE06": 689.74, "PBEsol": 689.76}, "shifts": [{"from": "free SF6's F bonded to S", "eV": {"r²SCAN": -5.07, "HSE06": -5.15, "PBEsol": -5.04}, "initial-state_part_in_r²SCAN_eV": -2.56, "final-state_part_in_r²SCAN_eV": -2.51}], "in_r²SCAN": {"bader_charge_without_and_with_the_hole_e": [-0.68, 0.0], "species'_gain_of_bader_electrons_with_the_hole": 0.12, "correction_for_the_hole's_images_already_included_eV": 3.15}}, {"line": "F 1s", "atom": "F5", "which_is": "F in F4S, bonded to S, and to La of the surface", "atoms_like_it_with_itself": 1, "bond_lengths_ang": {"S": [1.58], "surface La": [3.0]}, "height_over_the_clean_face's_outermost_heavy_atom_ang": 2.5, "doubt": "Its energy was slow to settle, as La₂O₃'s is without a hole too, and so is a little less sure.", "binding_energy_eV": {"r²SCAN": 693.09, "HSE06": 693.2, "PBEsol": 692.92}, "shifts": [{"from": "free SF6's F bonded to S", "eV": {"r²SCAN": -1.79, "HSE06": -1.69, "PBEsol": -1.88}, "initial-state_part_in_r²SCAN_eV": 0.0, "final-state_part_in_r²SCAN_eV": -1.79}], "in_r²SCAN": {"bader_charge_without_and_with_the_hole_e": [-0.67, 0.03], "species'_gain_of_bader_electrons_with_the_hole": 0.15, "correction_for_the_hole's_images_already_included_eV": 3.27}}, {"line": "F 1s", "atom": "F6", "which_is": "F in F4S, bonded to S", "atoms_like_it_with_itself": 1, "bond_lengths_ang": {"S": [1.63]}, "height_over_the_clean_face's_outermost_heavy_atom_ang": 3.7, "doubt": "Its energy was slow to settle, as La₂O₃'s is without a hole too, and so is a little less sure.", "binding_energy_eV": {"r²SCAN": 691.71, "HSE06": 691.75, "PBEsol": 691.62}, "shifts": [{"from": "free SF6's F bonded to S", "eV": {"r²SCAN": -3.17, "HSE06": -3.14, "PBEsol": -3.17}, "initial-state_part_in_r²SCAN_eV": -1.25, "final-state_part_in_r²SCAN_eV": -1.92}], "in_r²SCAN": {"bader_charge_without_and_with_the_hole_e": [-0.66, 0.05], "species'_gain_of_bader_electrons_with_the_hole": 0.13, "correction_for_the_hole's_images_already_included_eV": 3.41}}, {"line": "F 1s", "atom": "F7", "which_is": "F in F4S, bonded to S", "atoms_like_it_with_itself": 1, "bond_lengths_ang": {"S": [1.58]}, "height_over_the_clean_face's_outermost_heavy_atom_ang": 3.8, "doubt": "Its energy was slow to settle, as La₂O₃'s is without a hole too, and so is a little less sure.", "binding_energy_eV": {"r²SCAN": 692.76, "HSE06": 692.87, "PBEsol": 692.63}, "shifts": [{"from": "free SF6's F bonded to S", "eV": {"r²SCAN": -2.12, "HSE06": -2.02, "PBEsol": -2.17}, "initial-state_part_in_r²SCAN_eV": -0.26, "final-state_part_in_r²SCAN_eV": -1.86}], "in_r²SCAN": {"bader_charge_without_and_with_the_hole_e": [-0.67, 0.04], "species'_gain_of_bader_electrons_with_the_hole": 0.15, "correction_for_the_hole's_images_already_included_eV": 3.39}}, {"line": "O 1s", "atom": "O8", "which_is": "surface O bonded to O and 4 La", "atoms_like_it_with_itself": 1, "bond_lengths_ang": {"O": [1.48], "La": [2.64, 2.7, 2.81, 2.87]}, "height_over_the_clean_face's_outermost_heavy_atom_ang": -2.1, "doubt": "Its energy was slow to settle, as La₂O₃'s is without a hole too, and so is a little less sure.", "binding_energy_eV": {"r²SCAN": 536.17, "HSE06": 536.25, "PBEsol": 536.35}, "shifts": [{"from": "the substrate's own line", "eV": {"r²SCAN": 3.03, "HSE06": 3.16, "PBEsol": 2.93}, "initial-state_part_in_r²SCAN_eV": 2.68, "final-state_part_in_r²SCAN_eV": 0.35}], "in_r²SCAN": {"bader_charge_without_and_with_the_hole_e": [-0.77, -0.44], "correction_for_the_hole's_images_already_included_eV": 2.69}}, {"line": "O 1s", "atom": "O9", "which_is": "surface O bonded to O and 3 La", "atoms_like_it_with_itself": 1, "bond_lengths_ang": {"O": [1.48], "La": [2.42, 2.44, 2.49]}, "height_over_the_clean_face's_outermost_heavy_atom_ang": -1.4, "doubt": "Its energy was slow to settle, as La₂O₃'s is without a hole too, and so is a little less sure.", "binding_energy_eV": {"r²SCAN": 536.16, "HSE06": 536.26, "PBEsol": 536.38}, "shifts": [{"from": "the substrate's own line", "eV": {"r²SCAN": 3.03, "HSE06": 3.17, "PBEsol": 2.95}, "initial-state_part_in_r²SCAN_eV": 2.61, "final-state_part_in_r²SCAN_eV": 0.42}], "in_r²SCAN": {"bader_charge_without_and_with_the_hole_e": [-0.76, -0.46], "correction_for_the_hole's_images_already_included_eV": 2.7}}], "agreement_of_the_functionals": {"shifts_whose_sign_they_agree_on": 9, "shifts_whose_sign_they_disagree_on": 0, "their_mean_span": "0.20 eV, or 5% of the shifts' mean size"}, "clean_face's_top_atoms'_binding_energies_in_r²SCAN_eV": ["O bonded to 3 La, 0.0 Å deep: 533.11", "O bonded to 6 La, 2.1 Å deep: 532.89"], "structure": {"about": "In Å, with z along the outward normal. The atoms with lines are numbered, and the rest of the species and the slab's nearest atoms follow.", "cell_ang": [[11.786, 0.0, 0.0], [-5.893, 10.207, 0.0], [0.0, 0.0, 25.0]], "atoms": ["F1 0.00 0.00 0.00", "S2 -1.89 -1.12 1.97", "F3 -2.74 -0.12 0.16", "F4 -1.30 -2.41 0.79", "F5 -3.27 -1.87 1.83", "F6 -2.60 -0.11 3.03", "F7 -1.38 -2.05 3.14", "O8 -1.53 -3.20 -2.81", "O9 -1.38 -1.91 -2.09", "La 0.76 -2.06 -0.96", "La -1.45 1.52 -1.20", "La -3.62 -2.05 -1.15", "La -1.47 -0.74 -4.28", "La -3.47 -4.21 -4.29", "La 0.52 -4.19 -4.27", "La -1.49 -5.45 -1.13", "O 0.46 2.70 -0.63", "O 2.64 -0.83 -0.57", "O 0.61 0.49 -2.82", "O -1.46 -5.29 -4.88", "O -5.48 -0.82 -0.67", "O -3.42 2.64 -0.63", "La 2.34 1.41 -1.13", "O 0.52 -4.34 -0.61", "O -3.46 0.42 -2.79", "O -3.42 -1.92 -4.91", "O -3.46 -4.28 -0.60", "O 0.48 -1.93 -4.91", "La -5.35 1.44 -1.19"]}, "run_times": ["the ground state of a slab in VASP, in PBEsol and then r²SCAN and then HSE06, with its answer to a field (97 atoms): 4,613 s on 16 vCPUs (Intel Xeon).", "a core hole of a slab in VASP, in PBEsol and then r²SCAN and then HSE06, 9 runs (97 atoms): 2,130 to 3,023 s each on 16 vCPUs (AMD EPYC, Intel Xeon)."]}